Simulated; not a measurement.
{"formula": "BaFe2S3", "space_group": "Pm", "property": "core-level shift in X-ray photoemission", "of": {"line": "S 2p", "reference": "2H-TaS₂, in space group 194"}, "method": {"name": "r²SCAN without spin–orbit coupling, with a core electron taken out of one atom in a supercell of 48 atoms, and the valence electrons relaxed (ΔSCF). Our own script subtracts the reference crystal's result", "program": "VASP 6.6.1, with our DFT code and pydefect 0.10.1 for a charged supercell's images", "known_error": "Our only tests on magnets were ten lines of Fe, Co, Ni, NiO, Co₃Sn₂S₂, CuBi₂O₄ and VN (to which r²SCAN gives moments), of which divalent Cu's lay 1.5 eV below the measured one, and the others from 0.7 below to 0.4 above, while in ionic oxides without moments most lines were about 1 eV too high."}, "notes": ["The spins were started in the crystal's antiferromagnetic order. The reference, 2H-TaS₂, is calculated with no moments allowed, so any shift includes what the moments themselves do.", "The hole leaves the supercell charged. The screening part includes a correction of +0.19 eV for its periodic images, with the electrons' permittivity of 6.2 to 15.2 that our DFT code gives in PBEsol+U.", "Counted from the valence band's top, as the known error's measurements of such crystals are too, a shift tells as much of that top as of the atom's charge. Counted from the Fermi level, as most spectra are, the line would lie higher by up to that top's real distance from the conduction band. The top is r²SCAN's, whose error differs between kinds of state, so a small shift between two crystals with unlike tops may be the functional's.", "The sites of S are numbered as the structure lists them, and a value without a site is the mean over its atoms.", "A positive shift is a higher binding energy than the reference's. The initial-state part is from the level's depth in the ground state, and the screening part is positive where the hole is screened less well than in the reference. Satellites, vibrations and surfaces are left out.", "The level's depth is from the crystal's own cell, and the screening part from two runs of the supercell with the same settings, with the hole and without. There the hole's atom is a species of its own, and the others may have softer PAW files.", "The reference was calculated at its measured structure.", "The remaining notes are on the crystal's structure and ground state.", "The crystal's structure is within 0.1 Å of space group Amm2.", "r²SCAN can choose the wrong magnetic order, or give one to a crystal that really has none."], "caution": "The crystal's structure or ground state is in some doubt; see the notes after the results.", "structure": {"cell": {"a": 7.314, "b": 5.238, "c": 7.32, "beta": 106}, "sites": [["Ba", "1a", 0, 0, 0], ["Ba", "1b", 0.3894, 0.5, 0.6129], ["Fe", "2c", 0.5454, 0.2394, 0.1621], ["Fe", "2c", 0.8427, 0.2397, 0.4551], ["S", "1a", 0.105, 0, 0.4717], ["S", "1a", 0.5231, 0, 0.8986], ["S", "1a", 0.5645, 0, 0.4422], ["S", "1b", 0.2905, 0.5, 0.1378], ["S", "1b", 0.8065, 0.5, 0.1934], ["S", "1b", 0.871, 0.5, 0.711]], "relaxed_in": "r²SCAN", "starting_structure": "a measured one from the Crystallography Open Database"}, "values": {"binding_energy_from_the_valence_band_top_eV": 161.1, "binding_energy_shift_eV": 0.29, "initial_state_part_eV": -0.03, "screening_part_eV": 0.33, "binding_energy_from_the_valence_band_top_by_site_eV": {"S1": 160.81, "S2": 160.83, "S3": 161.28, "S4": 160.86, "S5": 161.96, "S6": 160.87}, "binding_energy_shift_by_site_eV": {"S1": 0.0, "S2": 0.02, "S3": 0.47, "S4": 0.05, "S5": 1.15, "S6": 0.06}, "initial_state_part_by_site_eV": {"S1": -0.34, "S2": -0.32, "S3": 0.12, "S4": -0.25, "S5": 0.82, "S6": -0.24}, "screening_part_by_site_eV": {"S1": 0.34, "S2": 0.34, "S3": 0.35, "S4": 0.3, "S5": 0.33, "S6": 0.3}, "counted_from": "the valence band's top", "reference_counted_from": "the Fermi level"}, "ground_state": {"method": "r²SCAN", "program": "our DFT code", "energy_above_hull_meV_per_atom": 0, "magnetic_order": "antiferromagnetic"}, "notes_on_the_results": {"notes": ["The remaining notes are on the crystal's structure and ground state.", "The crystal's relaxation began in space group Cmcm with 12 atoms in the primitive cell, and didn't keep that symmetry.", "Without a U, the gap in r²SCAN of a compound with moments on an open d shell can be several times too narrow."]}, "run_times": {"this_property": ["Our DFT code, PBEsol+U DFPT permittivity and Born charges with their ground state (24 atoms, 60 k-points, 144-point k-mesh for the field's response in a reduced basis, spin-polarised): 16 min on 32 vCPUs (AMD EPYC).", "pydefect, image-charge correction: 2 s on 4 vCPUs (Intel Xeon).", "Its runs, timed or not, include those on its reference."]}}